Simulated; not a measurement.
{"formula": "Y2MgSe4", "space_group": "Fd-3m", "property": "point defect", "of": {"defect": "Mg vacancy"}, "method": {"name": "HSE06 supercell at one k-point, with the atoms held where r²SCAN+rVV10 left them after a search in PBEsol, and corrected for its size", "program": "VASP 6.6.1, with our DFT code for the band gap and the permittivities, and pydefect 0.10.1 for the correction", "known_error": "This sort of defect wasn't checked systematically, but donors' levels deeper than 0.1 eV were 0.3 eV from measured ones on average, and anion vacancies' 0.5 eV; it binds localised holes less deeply than our study in r²SCAN, by up to 2 eV in the widest gaps."}, "notes": ["Charges from +4 to −2 were calculated, in a supercell of 56 atoms whose images lie 11.6 Å apart. There, at one mean-value k-point, away from Γ, VASP relaxed 25 defect structures with PBEsol, and then, with r²SCAN+rVV10, the best at each charge that the defect held. A relaxation stops, often at its first step in the second functional, once it is predicted to gain under 4 meV more in the first or 8 meV in the second, and that gain is counted. One that runs out of steps may have up to 50 meV left. The size correction (after Kumagai and Oba) uses a static permittivity of 12.1.", "At a charge of 0 or above, the vacancy's holes can bond the anions around it in many ways. So further starting structures brought those anions together, or moved one towards the empty site. The most promising new structures, if any, were also relaxed in r²SCAN+rVV10, and count where it finds them clearly lower. A still lower one isn't ruled out.", "The remaining notes are on the crystal's structure and ground state.", "The gap in r²SCAN+rVV10 is typically 20 to 30% too narrow, by our tests."], "caution": "Some of these results are doubtful; see the notes after them.", "values": {"host_band_gap_eV": 2.17, "stable_charges": null, "transition_levels": [{"charges": "+2/-2", "above_valence_band_eV": null, "below_conduction_band_eV": null}]}, "structure": {"origin_choice": 2, "cell": {"a": 11.588}, "sites": [["Y", "16c", 0, 0, 0], ["Mg", "8b", 0.375, 0.375, 0.375], ["Se", "32e", 0.2459, 0.2459, 0.2459]], "relaxed_in": "r²SCAN+rVV10", "starting_structure": "a calculated one from the Materials Project"}, "ground_state": {"method": "r²SCAN+rVV10", "program": "our DFT code", "energy_above_hull_meV_per_atom": 7, "magnetic_order": "none"}, "notes_on_the_results": {"notes": ["VASP then ran HSE06 on seven of the defect's structures and on the perfect cell, with the atoms held. Those are the states that were stable in r²SCAN or might become so, and the hybrid hasn't tested any other charge. The valence-band top is the perfect cell's highest level, moved by r²SCAN's step from its k-point to the true top, and the gap of 2.2 eV is HSE06's by our DFT code.", "As the Fermi level rises through the gap, the defect's charge seems to go from +2 to −2. (+2/−2) isn't settled: at a charge of 0, a further hole may well be held like the one before it, but this method can't show by how much. The charge of +2 may not be stable at all, since the state at a charge of 0 may lie lower.", "Counting from the valence-band top, the study from r²SCAN+rVV10's energies, in the same gap, has (+2/−1) unsettled at 0.45 eV; (−1/−2) at 0.56 eV. That study's energy at a charge of −1 isn't plain r²SCAN's, whose self-interaction tends to spread a carrier. The trapped hole's energy is taken from its orbital, as calculated in the same structure without that carrier. Not all of that study's levels are settled.", "At a charge of −2, its 4 nearest Se (at first 2.59 Å away) move about 0.05 Å outwards. At a charge of +2, one Se atom nearby moves 3.4 Å, into the empty site, and then has 3 Se at 2.51 to 2.56 Å.", "With self-interaction taken out, the study in r²SCAN traps a hole 0.56 eV from the valence-band top, at a charge of −1. Methods can differ by half an eV or more on such a carrier, even on one structure.", "These further numbers aren't settled. By HSE06's own states, at +3, +2, +1, 0, −1 and −2, (0/−1) lies 0.18 eV inside the valence band, and (+2/−2) lies 0.57 eV above the valence-band top. The energy of so spread a hole depends on the cell. At its one k-point, the perfect crystal's highest filled level lies 0.10 eV below the valence-band top, and the hole gains up to 0.08 eV by exchange with itself.", "At a charge of +2 it has in effect become Se on Mg's site beside a vacancy of Se. No barrier to that change was calculated, so a plain vacancy may persist, with other levels. Only the nearest neighbours are listed, so longer bonds may be left out."]}, "run_times": {"this_property": ["Our DFT code, r²SCAN single point, 2 runs (14 atoms): 11 s (3×3×3 k-mesh) and 12 s (5×5×5 k-mesh) on 4 vCPUs (AMD EPYC).", "Our DFT code, r²SCAN single point with band energies, 3 runs (14 atoms): from 8 s (3×3×3 k-mesh, bands at 2 k-points) to 14 s (3×3×3 k-mesh, bands at 22 k-points) on 4 vCPUs (AMD EPYC), summing to 35 s.", "Our DFT code, HSE06 single point (14 atoms, 3×3×3 k-mesh): 29 s on 16 vCPUs (AMD EPYC).", "Our DFT code, r²SCAN DFPT Γ-point phonons, permittivity and Born charges with their ground state (14 atoms, 4×4×4 k-mesh, further k-points of its own for the field's response): 64 s on 16 vCPUs (AMD EPYC).", "pydefect, finite-size charge corrections, 37 runs: 2 to 5 s each on 4 vCPUs, summing to 84 s.", "Its runs, timed or not, include those on the perfect crystal, and the semilocal search for the defect's structures."]}}